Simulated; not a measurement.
{"formula": "KNaSO4", "space_group": "P-3m1", "property": "Seebeck coefficient against doping and temperature", "of": {"carriers": "electrons"}, "method": {"name": "Boltzmann equation at a constant relaxation time, on r²SCAN's bands with spin–orbit coupling", "program": "The DFT code and BoltzTraP2 26.3.1", "known_error": "In our only tests with gaps over 1 eV in r²SCAN, on three oxides and TiCoSb, whose gaps reach 2.2 eV, it fell short of all 14 measured coefficients, typically by a third."}, "notes": ["BoltzTraP2 interpolated the bands from 71 k-points that symmetry leaves distinct, and misses further points near the edges by about 4 meV.", "Each mass is that of one parabolic band with as many electrons and the same conductivity or Seebeck coefficient.", "The values without an axis are for grains of all orientations side by side.", "While one sign of carrier conducts, the coefficient depends on how the relaxation time changes with energy, and not on its length. The second set of values has scattering in proportion to the density of states, which in doped crystals missed measurements by more, nearly always falling short, and sometimes had the wrong sign.", "The highest power factor is sought among the dopings of 10¹⁷ to 10²¹ per cm³ that give the coefficient the carriers' own sign, and leave the Fermi level within 0.5 eV of the gap.", "Doping only moves the Fermi level in the static crystal's bands, which is crude at 10²¹ per cm³. Phonon drag and polarons are left out, and whether the crystal can be so doped or so heated isn't calculated.", "The remaining notes are on the crystal's structure and ground state.", "A real form can lie above another if it is made at high pressure or temperature. DFT can also misrank two forms, as r²SCAN puts rutile above anatase, and hcp Co above bcc.", "The gap in r²SCAN is typically 20 to 30% too narrow, by our tests."], "caution": "Some of these results are doubtful; see the notes after them.", "structure": {"cell": {"a": 5.584, "c": 7.15}, "sites": [["K", "2d", "1/3", "2/3", 0.1629], ["Na", "1a", 0, 0, 0], ["Na", "1b", 0, 0, 0.5], ["S", "2d", "1/3", "2/3", 0.7175], ["O", "2d", "1/3", "2/3", 0.5139], ["O", "6i", 0.1888, 0.8112, 0.7912]], "relaxed_in": "r²SCAN", "starting_structure": "a calculated one from the Materials Project"}, "values": {"net_doping_per_cm3": [1e+18, 1e+19, 1e+20, 1e+21], "seebeck_coefficient_microvolt_per_K": {"300 K": [-413, -222, -73, null], "600 K": [-503, -308, -131, null], "900 K": [-556, -360, -174, null]}, "seebeck_coefficient_with_scattering_by_density_of_states_microvolt_per_K": {"300 K": [-363, -178, -49, null], "600 K": [-455, -261, -95, null], "900 K": [-507, -311, -131, null]}, "seebeck_coefficient_by_axis_microvolt_per_K": {"a": {"300 K": [-413, -222, -74, null], "600 K": [-504, -308, -132, null], "900 K": [-558, -361, -175, null]}, "c": {"300 K": [-413, -222, -72, null], "600 K": [-502, -306, -129, null], "900 K": [-554, -357, -171, null]}}, "conductivity_over_relaxation_time_1e18_per_ohm_m_s": {"300 K": [0.052, 0.52, 5.0, null], "600 K": [0.051, 0.51, 5.0, null], "900 K": [0.05, 0.5, 4.9, null]}, "conductivity_over_relaxation_time_by_axis_1e18_per_ohm_m_s": {"a": {"300 K": [0.053, 0.53, 5.2, null], "600 K": [0.052, 0.52, 5.1, null], "900 K": [0.051, 0.51, 5.1, null]}, "c": {"300 K": [0.049, 0.49, 4.7, null], "600 K": [0.048, 0.47, 4.6, null], "900 K": [0.046, 0.46, 4.5, null]}}, "fermi_level_above_the_conduction_band_bottom_eV": {"300 K": [-0.06, 0.01, 0.14, null], "600 K": [-0.17, -0.05, 0.12, null], "900 K": [-0.31, -0.12, 0.1, null]}, "conductivity_mass_in_electron_masses": {"300 K": [0.54, 0.55, 0.56, null], "600 K": [0.56, 0.56, 0.57, null], "900 K": [0.57, 0.57, 0.58, null]}, "seebeck_mass_in_electron_masses": {"300 K": [0.53, 0.54, 0.54, null], "600 K": [0.54, 0.54, 0.55, null], "900 K": [0.54, 0.54, 0.55, null]}, "highest_power_factor_over_relaxation_time_1e10_W_per_m_K2_s": {"300 K": 3.1, "600 K": 8.5, "900 K": 15}, "doping_at_that_power_factor_per_cm3": {"300 K": 4e+19, "600 K": 1e+20, "900 K": 2e+20}, "seebeck_coefficient_at_that_power_factor_microvolt_per_K": {"300 K": -130, "600 K": -131, "900 K": -134}, "gap_of_these_bands_eV": 6.12}, "ground_state": {"method": "r²SCAN", "program": "dft", "energy_above_hull_meV_per_atom": 34, "magnetic_order": "none"}, "notes_on_the_results": {"notes": ["The bands have a gap of 6.12 eV, against a gap of 6.12 eV without spin–orbit coupling.", "Within 0.3 eV of their bottom, the conduction bands have minima at Γ (one valley).", "A null Seebeck coefficient at one doping is where the Fermi level would lie over 0.5 eV beyond the gap, which wasn't calculated.", "The remaining notes are on the crystal's structure and ground state.", "Another structure of this formula, one from the Materials Project in space group P3m1, lies 20 meV per atom below the crystal."]}, "run_times": {"this_property": ["r²SCAN+SOC single point with band energies, 3 runs (14 atoms, 4×4×4 k-mesh): from 7 s (bands at 3 k-points) to 33 s (bands at 69 k-points) on 16 vCPUs (Intel Xeon), summing to 58 s.", "BoltzTraP2, band interpolation and Boltzmann transport (14 atoms, 7 bands, 71 irreducible k-points): 4 s on 4 vCPUs (AMD EPYC).", "BoltzTraP2, band interpolation and search for valleys (14 atoms, 7 bands, 71 irreducible k-points): 2 s on 4 vCPUs (AMD EPYC).", "Together these used 16 vCPU-minutes."]}}